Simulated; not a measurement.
{"formula": "Ca2IrGa3", "space_group": "R-3m", "property": "Mössbauer parameters", "of": {"nucleus": "193Ir"}, "method": {"name": "r²SCAN", "program": "dft", "known_error": "These runs use's own PAW data, which differ from the ground state's."}, "notes": ["Spin–orbit coupling is left out, which can move the gradients at and beside Ir. In our tests it moved some heavy elements' by next to nothing, and Bi's in Bi₂Se₃ by over half."], "structure": {"cell": {"a": 5.445, "c": 13.136}, "sites": [["Ca", "6c", 0, 0, 0.3726], ["Ir", "3a", 0, 0, 0], ["Ga", "9d", 0.5, 0, 0.5]], "relaxed_in": "r²SCAN", "starting_structure": "a calculated one from the Alexandria database"}, "values": {"sites": {"Ir": {"isomer_shift_mm_per_s": -0.25, "quadrupole_splitting_mm_per_s": 0.48, "Vzz_1e21_V_per_m2": 3.14, "asymmetry": 0, "Vzz_axis": "along c"}}}, "ground_state": {"method": "r²SCAN", "program": "dft", "energy_above_hull_meV_per_atom": 99, "magnetic_order": "none"}, "notes_on_the_results": {"notes": ["The parameters are for atoms at rest. Velocities are for the γ ray of 73 keV. The splitting has the sign of eQVzz, for the ground level's tabulated quadrupole moment Q of +751 mb (Stone, IAEA, INDC(NDS)-0833, 2021).", "By Löwdin's projections in the DFT code, Ir's d orbitals hold 8.12 electrons, and dxy + dx²−y² − (dxz + dyz)/2 − dz² is +0.15, with z along the axis of Vzz. These counts move charge from anions to cations, so they compare only between sites with like neighbours, and to about 0.03 electron. A positive imbalance makes Vzz more positive, but uneven p orbitals, which aren't counted, often outweigh it.", "The isomer shift is against Ir metal, from the density at the nucleus by a straight line that is fitted to the measured shifts of 7 sites. So few sites make the known error itself unsure, and five of them are complex ions, which we calculated in salts of our own choice.", "The remaining notes are on the crystal's structure and ground state.", "The crystal lies 99 meV per atom above another structure of this formula, one from Alexandria in space group P6_3/mmc."]}, "run_times": {"this_property": ["r²SCAN single point with electric field gradients (6 atoms, 15×15×15 k-mesh): 35 s on 4 vCPUs (Intel Xeon).", "r²SCAN single point with electric field gradients on a coarser k-mesh as a check (6 atoms, 12×12×12 k-mesh): 40 s on 4 vCPUs (Intel Xeon).", "r²SCAN single point (6 atoms, 9×9×9 k-mesh): 21 s on 4 vCPUs (Intel Xeon).", "Together these used 6.4 vCPU-minutes."]}}